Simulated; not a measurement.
{"formula": "LiH", "space_group": "Fm-3m", "property": "sound speeds, the Debye temperature, and rough estimates of the thermal conductivity", "method": {"name": "Christoffel's equation for sound, starting from the crystal as relaxed in revPBE", "program": "dft", "run_in": "revPBE", "by_quantity": ["Debye temperature, longitudinal speed of sound, transverse speed of sound: revPBE, from the elastic constants"], "in_general": "The elastic constants, from strained cells in the ground state's own method, give the speeds and the Debye temperature. Cahill's model gives the conductivity of a glass, and Slack's formula a rough one for the crystal, with no scattering calculated and the anharmonicity guessed from Poisson's ratio. In our test on 51 measured crystals, with r²SCAN's elastic constants, Slack's was typically off by a factor of 2.6, either way. The ground state's own program gives the stresses. Our own scripts fit the elastic constants to them, and apply the published formulas."}, "values": {"longitudinal_sound_speed_of_a_polycrystal_in_km/s": 10.46, "shear_sound_speed_of_a_polycrystal_in_km/s": 7.07, "Debye_mean_of_the_sound_speeds_in_km/s": 7.68, "highest_sound_speed_in_any_direction_in_km/s": 11.03, "lowest_sound_speed_in_any_direction_in_km/s": 6.23, "acoustic_impedance_of_a_polycrystal_in_MRayl": 8.2, "Debye_temperature_from_the_elastic_constants_in_K": 1126, "least_lattice_thermal_conductivity_at_300_K_by_Cahill's_model_in_W/(m_K)": 1.85, "lattice_thermal_conductivity_at_300_K_by_Slack's_formula_in_W/(m_K)": 98.2}, "structure": {"cell": {"a": 4.062}, "sites": [["Li", "4a", 0, 0, 0], ["H", "4b", 0.5, 0.5, 0.5]], "relaxed_in": "revPBE", "starting_structure": "a measured one, of the deuterated compound, from the Crystallography Open Database"}, "notes_on_the_results": {"notes": ["Sound, from the elastic constants by the DFT code's revPBE: in a polycrystal 10.46 km/s lengthwise and 7.07 in shear, from a bulk modulus of 33.6 GPa, a shear modulus of 39.4 GPa and a density of 0.79 g/cm³. Its acoustic impedance is 8.2 MRayl.", "The three waves' speeds in km/s are 9.72, 7.69 and 7.69 along a. Over all directions they range from 6.23 to 11.03.", "Debye temperature: 1126 K, from a mean speed of 7.68 km/s, which is over the single crystal's directions and weights the slowest waves most.", "Cahill's model gives 1.85 W/(m K) at 300 K for the conductivity that its lattice would have as a glass, which is roughly the least that it could have.", "Slack's formula gives 98 W/(m K) at 300 K, for 2 atoms in the primitive cell and a Grüneisen parameter of 0.92, which is only guessed from Poisson's ratio, 0.08. No scattering of phonons was calculated."]}, "run_times": {"this_calculation": ["revPBE relaxation in a fixed cell for the elastic constants, 2 runs (2 atoms, 10×10×10 k-mesh, 1 step): 1 s each on 4 vCPUs (Intel Xeon)."]}}